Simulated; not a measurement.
{"formula": "Hg3CdS4", "space_group": "Pmn2_1", "property": "point defect", "of": {"defect": "F on S's site", "site": ["S", "2a", 0, 0.8332, 0.1262]}, "method": {"name": "HSE06 supercell at one k-point, with the atoms held where r²SCAN+rVV10 left them after a search in PBEsol, and corrected for its size", "program": "VASP 6.6.1, with our DFT code for the band gap and the permittivities, and pydefect 0.10.1 for the correction"}, "notes": ["A shallow level's depth isn't the hybrid's own, since the model takes its mass and permittivity from the study in r²SCAN."], "caution": "Some of these results are doubtful; see the notes after them.", "values": {"host_band_gap_eV": 0.89, "stable_charges": [1, 0], "transition_levels": [{"charges": "+1/0", "above_valence_band_eV": 0.89, "below_conduction_band_eV": 0.0, "kind": "shallow donor"}]}, "structure": {"cell": {"a": 8.323, "b": 7.209, "c": 6.791}, "sites": [["Hg", "2a", 0, 0.1672, 0], ["Hg", "4b", 0.2497, 0.3333, 0.4999], ["Cd", "2a", 0, 0.8327, 0.4997], ["S", "2a", 0, 0.1641, 0.6231], ["S", "2a", 0, 0.8332, 0.1262], ["S", "4b", 0.2486, 0.6673, 0.6229]], "relaxed_in": "r²SCAN+rVV10", "starting_structure": "a calculated one from the Alexandria database"}, "ground_state": {"method": "r²SCAN+rVV10", "program": "our DFT code", "energy_above_hull_meV_per_atom": 36, "magnetic_order": "none"}, "notes_on_the_results": {"notes": ["Charges from +1 to −1 were calculated, in a supercell of 48 atoms whose images lie 9.9 Å apart. There, at one mean-value k-point, away from Γ, VASP relaxed 13 defect structures with PBEsol, and then, with r²SCAN+rVV10, the best at each charge that the defect held. A relaxation stops, often at its first step in the second functional, once it is predicted to gain under 4 meV more in the first or 8 meV in the second, and that gain is counted. One that runs out of steps may have up to 50 meV left. The size correction (after Kumagai and Oba) uses a static permittivity of 15.6 to 16.8 by axis, from our DFT code's perturbation theory with r²SCAN. That functional gives this crystal a direct gap of only 0.31 eV, so the permittivity is a rough one, from a coarse k-mesh that avoids the points of high symmetry. Of three sites it is on the one that is lowest at a charge of +1, by 0.01 and 0.02 eV in PBEsol. Its other charges were started only there, and on another site its levels may differ.", "VASP then ran HSE06 on three of the defect's structures and on the perfect cell, with the atoms held. Those are the states that were stable in r²SCAN or might become so, and the hybrid hasn't tested any other charge. The valence-band top is the perfect cell's highest level, moved by r²SCAN's step from its k-point to the true top, and the gap of 0.9 eV is HSE06's by our DFT code. These values leave out spin–orbit coupling, which narrows the ground state's gap by 0.04 eV.", "As the Fermi level rises through the gap, the defect's charge goes from +1 to 0. (+1/0) is shallow: no deeper state of its electron was found, and a hydrogen-like model with a calculated band mass of 0.076 free-electron masses binds it by under 0.01 eV. No negative state was found to be stable in the gap.", "Counting from the valence-band top, the study from r²SCAN+rVV10's energies, in the same gap, has (+1/0) shallow, under 0.01 eV from the conduction-band bottom by a hydrogen-like model.", "At a charge of +1, it has 1 Cd at 2.17 Å and 1 Hg at 2.56 Å, where S had 1 Cd at 2.54 Å and 3 Hg at 2.55 Å (of which 2 Hg are now 2.87 to 3.32 Å away), and lies 0.3 Å off the site.", "In HSE06 some of the charge is in a band at a charge of 0, so that state is left out.", "These further numbers aren't settled. A state at a charge of 0 isn't counted, since some of the charge is in a band. If it is counted, then by HSE06's own states, at +1, 0 and −1, (+1/0) lies 1.13 eV inside the conduction band. The energy of so spread an electron depends on the cell. At its one k-point, the perfect crystal's lowest empty level lies 1.43 eV above the conduction-band bottom, and the electron gains up to 0.11 eV by exchange with itself.", "With so narrow a gap in r²SCAN the bands are far from parabolic, so the band mass is rough, and so is a shallow level's depth. Only the nearest neighbours are listed, so longer bonds may be left out.", "Another form of this crystal is 1 meV per atom lower, so this one may be unstable to a distortion that this supercell can't hold.", "The remaining notes are on the crystal's structure and ground state.", "In r²SCAN+rVV10, a gap as narrow as this crystal's is often half the real one, or less."], "on_the_method": {"known_error": "Twenty donors' levels were 0.13 eV from measured ones on average, but the eight deeper than 0.1 eV were 0.3 off and the worst 1.2."}}, "run_times": {"this_property": ["Our DFT code, r²SCAN single point, 2 runs (16 atoms): 17 s (24 k-points) and 50 s (96 k-points) on 4 vCPUs (AMD EPYC).", "Our DFT code, r²SCAN single point with band energies (16 atoms, 72 k-points, bands at 93 k-points): 28 s on 16 vCPUs (AMD EPYC).", "Our DFT code, r²SCAN single point with band energies (16 atoms, 72 k-points, bands at 4 k-points): 35 s on 4 vCPUs (AMD EPYC).", "Our DFT code, HSE06 single point (16 atoms, 54 k-points): 2.0 min on 32 vCPUs (AMD EPYC).", "Our DFT code, r²SCAN single point with band energies (16 atoms, 54 k-points, bands at 4 k-points): 30 s on 4 vCPUs (AMD EPYC).", "Our DFT code, r²SCAN DFPT permittivity and Born charges with their ground state (16 atoms, 24 k-points): 4.3 min on 16 vCPUs (AMD EPYC).", "Our DFT code, r²SCAN DFPT Γ-point phonons with their ground state (16 atoms, 24 k-points): 37 min on 16 vCPUs (AMD EPYC).", "pydefect, finite-size charge corrections, 15 runs: 2 to 3 s each on 4 vCPUs, summing to 31 s.", "Its runs, timed or not, include those on the perfect crystal, and the semilocal search for the defect's structures."]}}